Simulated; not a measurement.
{"formula": "La2YRh4Sb3", "space_group": "P-4m2", "property": "Mössbauer parameters", "of": {"nucleus": "121Sb"}, "method": {"name": "r²SCAN", "program": "dft", "known_error": "In our tests its isomer shifts missed 16 measured ones by 0.5 mm/s on average, and its quadrupole couplings missed 83 measured ones of various elements, three of them Sb's, by 10% in the median."}, "notes": ["The parameters are for atoms at rest. Velocities are for the γ ray of 37.13 keV. The coupling is eQVzz, for the ground level's tabulated quadrupole moment Q of −543 mb (Stone, IAEA, INDC(NDS)-0833, 2021). A site's number counts its element's sites in the structure's order.", "The hyperfine field rests on the calculated magnetic order, leaves out its orbital and dipolar parts, and isn't given as a value. At Sb in Pd₂MnSb it was 15% too large (Phys. Rev. C 13, OSTI 7362589).", "The isomer shift is against InSb, from the density at the nucleus by a straight line that is fitted to the measured shifts of 16 sites. In our tests that line put InSb itself at +0.47 mm/s, and not at zero. How well it ranks similar crystals hasn't been tested.", "Spin–orbit coupling is left out, which can move the gradients at and beside Sb. In our tests it moved some heavy elements' by next to nothing, and Bi's in Bi₂Se₃ by over half.", "The gradients are those of the magnetic state, whose order, uneven filling of the orbitals or slight distortion can give a site a gradient or an asymmetry that the structure's symmetry forbids.", "The remaining notes are on the crystal's structure and ground state.", "The magnetic orders were compared without spin–orbit coupling, which is strong on Rh, and can change which is lowest."], "caution": "The crystal's structure or ground state is in some doubt; see the notes after the results.", "structure": {"cell": {"a": 4.472, "c": 11.174}, "sites": [["La", "2g", 0, 0.5, 0.2713], ["Y", "1a", 0, 0, 0], ["Rh", "1c", 0.5, 0.5, 0.5], ["Rh", "1d", 0, 0, 0.5], ["Rh", "2g", 0, 0.5, 0.8567], ["Sb", "1b", 0.5, 0.5, 0], ["Sb", "2g", 0, 0.5, 0.6267]], "relaxed_in": "r²SCAN", "starting_structure": "a calculated one from the Alexandria database"}, "values": {"sites": {"Sb1": {"isomer_shift_mm_per_s": 2.36, "quadrupole_coupling_mm_per_s": -4.93, "Vzz_1e21_V_per_m2": 11.2, "asymmetry": 0, "Vzz_axis": "along c", "contact_hyperfine_field_T": null}, "Sb2": {"isomer_shift_mm_per_s": 2.2, "quadrupole_coupling_mm_per_s": 1.8, "Vzz_1e21_V_per_m2": -4.1, "asymmetry": 0.03, "Vzz_axis": "along c (towards a neighbouring Rh)", "contact_hyperfine_field_T": null}}, "mean_isomer_shift_mm_per_s": 2.25}, "ground_state": {"method": "r²SCAN", "program": "dft", "energy_above_hull_meV_per_atom": 29, "magnetic_order": "ferromagnetic", "kind_of_order_is_decided_in_this_method": false}, "notes_on_the_results": {"notes": ["At Sb1 the calculation gives a contact hyperfine field of −0.3 T, counted as positive along the crystal's net spin moment.", "At Sb2 the calculation gives a contact hyperfine field of +4.8 T, counted as positive along the crystal's net spin moment.", "By Löwdin's projections, Sb1's valence shell holds 1.47 s and 3.68 p electrons, of which the p orbital along the axis of Vzz holds 1.18 electrons, and the two across it 1.25 each on average; Sb2's valence shell holds 1.48 s and 3.46 p electrons, of which the p orbital along the axis of Vzz holds 1.16 electrons, and the two across it 1.15 each on average. These counts move charge from anions to cations, so they compare only between sites with like neighbours, and to about 0.03 electron. In our tests an imbalance of under 0.2 electron followed the gradient poorly. In a few test crystals an s electron was worth about −19 mm/s of shift, and a p electron +1.", "The remaining notes are on the crystal's structure and ground state.", "The magnetic order is undecided, since the lowest states are too close to rank with confidence. DFT often gives a metal weak moments that the real one lacks, so this one's may not be real."]}, "run_times": {"this_property": ["r²SCAN single point with electric field gradients, 2 runs (10 atoms, spin-polarised): 2.0 min (784 k-points) and 4.3 min (1,690 k-points) on 16 vCPUs (Intel Xeon).", "r²SCAN single point (10 atoms, 512 k-points, spin-polarised): 47 s on 16 vCPUs (AMD EPYC).", "Together these used 1.9 vCPU-hours."]}}